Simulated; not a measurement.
{"formula": "W5Ir6Pt", "space_group": "Immm", "property": "Mössbauer parameters", "of": {"nucleus": "193Ir"}, "method": {"name": "r²SCAN", "program": "dft", "known_error": "These runs use's own PAW data, which differ from the ground state's."}, "notes": ["Spin–orbit coupling is left out, which can move the gradients at and beside W, Ir and Pt. In our tests it moved some heavy elements' by next to nothing, and Bi's in Bi₂Se₃ by over half."], "caution": "Some of these results are doubtful; see the notes after them.", "structure": {"cell": {"a": 3.91, "b": 7.783, "c": 11.71}, "sites": [["W", "2a", 0, 0, 0], ["W", "4i", 0, 0, 0.3293], ["W", "4j", 0.5, 0, 0.1658], ["Ir", "4h", 0, 0.2549, 0.5], ["Ir", "8l", 0, 0.2487, 0.1678], ["Pt", "2d", 0.5, 0, 0.5]], "relaxed_in": "r²SCAN", "starting_structure": "a calculated one from the Alexandria database"}, "values": {"sites": {"Ir1": {"isomer_shift_mm_per_s": 0.55, "quadrupole_splitting_mm_per_s": -0.31, "Vzz_1e21_V_per_m2": -1.89, "asymmetry": 0.65, "Vzz_axis": "along b"}, "Ir2": {"isomer_shift_mm_per_s": 0.64, "quadrupole_splitting_mm_per_s": -0.46, "Vzz_1e21_V_per_m2": -2.91, "asymmetry": 0.39, "Vzz_axis": "towards a neighbouring W"}}, "mean_isomer_shift_mm_per_s": 0.61}, "ground_state": {"method": "r²SCAN", "program": "dft", "energy_above_hull_meV_per_atom": 67, "magnetic_order": "none"}, "notes_on_the_results": {"notes": ["The parameters are for atoms at rest. Velocities are for the γ ray of 73 keV. The splitting has the sign of eQVzz, for the ground level's tabulated quadrupole moment Q of +751 mb (Stone, IAEA, INDC(NDS)-0833, 2021). A site's number counts its element's sites in the structure's order.", "At Ir1, a coarser mesh of k-points changes the quadrupole splitting by 0.02 mm/s.", "By Löwdin's projections in the DFT code, Ir1's d orbitals hold 7.90 electrons, and dxy + dx²−y² − (dxz + dyz)/2 − dz² is +0.01, with z along the axis of Vzz; Ir2's d orbitals hold 7.88 electrons, and dxy + dx²−y² − (dxz + dyz)/2 − dz² is 0.00, with z along the axis of Vzz. These counts move charge from anions to cations, so they compare only between sites with like neighbours, and to about 0.03 electron. A positive imbalance makes Vzz more positive, but uneven p orbitals, which aren't counted, often outweigh it.", "The isomer shift is against Ir metal, from the density at the nucleus by a straight line that is fitted to the measured shifts of 7 sites. So few sites make the known error itself unsure, and five of them are complex ions, which we calculated in salts of our own choice."]}, "run_times": {"this_property": ["r²SCAN single point with electric field gradients (12 atoms, 1,080 k-points): 76 s on 4 vCPUs (Intel Xeon).", "r²SCAN single point with electric field gradients on a coarser k-mesh as a check (12 atoms, 540 k-points): 78 s on 4 vCPUs (Intel Xeon).", "r²SCAN single point (12 atoms, 540 k-points): 22 s on 16 vCPUs (Intel Xeon).", "Together these used 16 vCPU-minutes."]}}